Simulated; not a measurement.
{"material": "amorphous Ta₈₀Pb₂₀ oxide", "nominal_atomic_percent": {"O": 68.75, "Pb": 6.25, "Ta": 25.0}, "how_its_cells_were_made": "The learned potential PET-MAD-S 1.6 cooled 6 melts of about 96 atoms (starting temperature 4000 to 4500 K) at 87 to 98 K/ps, with its pressure corrected to DFT's, to 45% of their starting temperature, and then to 300 K in a few ps. VASP, in r²SCAN+rVV10 without spin, then relaxed each glass's atoms and volume at 0 K. Springs kept the hot anions from pairing. So fast a quench leaves more disorder than a real glass has, and the composition may really crystallise or unmix.", "cell": "Number 3 of 6. One cell's values scatter about the glass's.", "atoms_in_the_cell": {"O": 66, "Pb": 6, "Ta": 24}, "structure": {"method": "A learned potential's quench, last relaxed in r²SCAN+rVV10 by our DFT code.", "cubic_cell_side_angstrom": 11.054, "positions_angstrom": {"O": [[0.49, 2.1, 0.24], [9.64, 7.58, 6.13], [7.91, 5.15, 9.91], [1.84, 2.74, 8.98], [1.63, 4.97, 7.9], [8.55, 9.34, 7.82], [8.02, 10.58, 3.63], [6.1, 2.9, 5.18], [3.19, 1.19, 10.5], [6.19, 8.12, 7.87], [6.95, 9.43, 5.91], [7.96, 7.72, 4.34], [0.52, 9.85, 0.88], [9.81, 4.13, 0.37], [4.73, 8.36, 0.53], [8.18, 6.68, 8.11], [2.24, 6.95, 0.18], [3.51, 6.77, 7.06], [7.01, 8.01, 10.41], [9.81, 0.5, 9.78], [5.85, 5.64, 0.0], [2.72, 10.69, 2.75], [1.73, 7.96, 2.54], [5.41, 2.18, 9.58], [4.6, 5.05, 4.89], [4.92, 10.17, 8.5], [9.36, 5.31, 4.15], [8.9, 1.72, 5.05], [3.36, 4.65, 10.14], [10.41, 4.18, 6.47], [5.23, 7.93, 4.17], [8.34, 0.75, 7.59], [1.55, 3.35, 5.7], [8.59, 10.0, 0.65], [5.63, 5.31, 8.13], [3.1, 1.11, 5.37], [3.8, 9.36, 6.16], [2.59, 8.98, 8.84], [10.23, 3.28, 8.85], [3.72, 5.97, 2.03], [10.15, 10.36, 5.9], [7.08, 10.59, 9.73], [10.34, 8.93, 3.53], [6.83, 6.07, 5.9], [3.39, 2.74, 1.24], [1.34, 4.55, 0.79], [8.25, 3.16, 2.19], [6.04, 0.79, 6.87], [10.84, 3.4, 3.35], [4.39, 6.97, 9.34], [5.53, 0.05, 0.73], [0.16, 1.28, 7.35], [5.18, 10.7, 3.98], [11.01, 0.36, 3.13], [8.0, 2.5, 10.71], [7.38, 3.55, 7.22], [1.63, 9.6, 4.72], [6.76, 8.83, 2.14], [0.46, 6.46, 5.01], [1.89, 4.99, 3.55], [4.07, 3.8, 7.18], [10.79, 6.25, 2.34], [8.06, 5.58, 1.65], [5.84, 3.24, 1.12], [10.99, 9.64, 8.89], [9.96, 7.81, 10.63]], "Pb": [[2.88, 9.88, 10.99], [10.09, 5.97, 9.27], [3.46, 3.21, 3.86], [3.85, 1.32, 8.04], [3.06, 7.03, 4.8], [6.19, 6.05, 3.32]], "Ta": [[6.63, 6.5, 9.31], [9.6, 0.11, 4.31], [9.89, 7.23, 4.27], [4.93, 1.79, 0.22], [9.58, 4.41, 2.28], [6.46, 9.34, 3.96], [6.75, 9.57, 0.39], [5.78, 4.5, 6.33], [7.78, 7.71, 6.49], [2.11, 3.04, 10.93], [1.06, 9.72, 2.89], [1.62, 6.09, 1.88], [10.05, 10.81, 7.77], [0.69, 3.15, 7.46], [3.44, 5.23, 8.3], [7.38, 4.17, 0.49], [3.35, 10.56, 4.67], [9.85, 2.35, 10.38], [7.41, 2.0, 6.26], [10.18, 9.59, 10.71], [4.12, 6.62, 0.28], [0.26, 4.54, 4.8], [4.04, 8.53, 7.89], [6.82, 10.34, 7.94]]}}, "density": {"method": "The volume that VASP's r²SCAN+rVV10 gave after the learned potential's quench.", "known_error": "It was 4% from the measured density (root mean square) in 45 oxide glasses and dense films.", "g_per_cm3": 8.16}, "thermal_conductivity": {"method": "Calculated by the harmonic theory of Allen and Feldman, in r²SCAN+rVV10 without spin, by our plane-wave PAW DFT code. That relaxed the cell's atoms again at its volume, to 0.003 eV/Å, and found its force constants by perturbation theory, at 500 eV and Γ. They were interpolated to 4×4×4 wavevectors, with the long-ranged forces of the Born charges. A mode's diffusivity sums its couplings to the others by the heat flux, and we gave that sum's delta function a Gaussian's standard deviation of 1.1 meV, which is four spacings of the lower half of the modes. The modes have Bose–Einstein statistics, and the structure is frozen at every temperature. Anharmonicity, the long free paths of sound waves, any electrons' heat and a film's interfaces are left out.", "known_error": "It usually reads low, and it failed its check on films. For about 55 bulk oxide glasses at room temperature, it gave a median 0.8 of the measured value, and 0.65 to 1.1 for eight in ten. About a quarter of those were measured as diffusivities, which we multiplied by our own heat capacities. For 19 oxide and nitride films the median was 0.8 too, but that range was 0.5 to 1.6, and it predicted the changes between one laboratory's films no better than assuming none. In–Zn and In–Ga–Zn oxides read 0.45 to 0.75, and no oxide of Hf or Zr could be checked. Other temperatures are nearly unchecked, and the cold values can be much lower still, as Si₃N₄'s was at 100 K.", "at_300_k_w_per_m_k": 0.602, "along_x_y_and_z_at_300_k_w_per_m_k": [0.597, 0.586, 0.623], "by_temperature_w_per_m_k": {"100 K": 0.309, "150 K": 0.416, "200 K": 0.497, "250 K": 0.558, "300 K": 0.602, "400 K": 0.66, "500 K": 0.693, "600 K": 0.713}}, "dielectric_response": {"method": "Perturbation theory in r²SCAN+rVV10 by our DFT code, on a shifted 2×2×2 mesh, with the ions' part from the harmonic modes at Γ. One soft mode can dominate that part in a cell.", "known_error": "These weren't themselves checked against measurements. In 356 oxide cells both constants were a median 2% above those of a method in VASP, whose static constant erred by about 25% against measured oxides. That one was 1.6 to 1.8 times too high for five of nine films with much La or Zr, and only 0.4 to 0.6 of the four highest measured constants, those of Nb₂O₅, SrTa₂O₆, LaLuO₃ and a bismuth borate.", "electronic_dielectric_constant": 4.49, "static_dielectric_constant": 26.1, "mean_born_charges_e": {"O": -2.47, "Pb": 3.36, "Ta": 5.94}}, "run_times": ["r²SCAN+rVV10 relaxation, perturbation theory with a field and Allen–Feldman sums in our DFT code (96 atoms): 566 s on 16 vCPUs (AMD EPYC)."]}